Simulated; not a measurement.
{"formula": "GdFeO3", "space_group": "Pnma", "property": "the elastic constants, and the bulk, shear and Young's moduli, in HSE06+D3", "method": {"name": "small strains in HSE06, starting from the crystal as relaxed in HSE06+D3", "program": "dft", "run_in": "HSE06+D3", "as_run": ["The DFT code strained the relaxed crystal in HSE06+D3. Its stresses aren't corrected for its coarse k-mesh, since we make no such correction for a magnetic insulator."], "in_general": "The crystal is relaxed in HSE06, with D3 dispersion if its ground state is in HSE06+D3 or has layers, chains or molecules, and strained slightly along each independent direction, in its magnetic order. Each cell's atoms are relaxed on a coarse k-mesh, and r²SCAN's change of stress on a fine one corrects for that, except in magnetic, correlated or nearly gapless insulators. The moduli are Hill's means at 0 K. The DFT code relaxes the crystal and each strained cell's atoms, and gives the stresses. Our own scripts combine them and fit the constants."}, "notes": ["The DFT code strained the relaxed crystal in HSE06+D3. Its stresses aren't corrected for its coarse k-mesh, since we make no such correction for a magnetic insulator."], "structure": {"cell": {"a": 5.57, "b": 7.608, "c": 5.303}, "sites": [["Gd", "4c", 0.0638, 0.25, 0.4835], ["Fe", "4a", 0, 0, 0], ["O", "4c", 0.4667, 0.25, 0.6022], ["O", "8d", 0.1988, 0.553, 0.6967]], "relaxed_in": "HSE06+D3", "starting_structure": "a measured one from the Crystallography Open Database"}, "values": {"bulk_modulus_in_HSE06+D3_in_GPa": 202, "shear_modulus_in_HSE06+D3_in_GPa": 94, "Young's_modulus_in_HSE06+D3_in_GPa": 244}, "notes_on_the_results": {"notes": ["Elastic constants in GPa (atoms relaxed under strains of about 1%, x along a and y in the plane of a and b): C₁₁ = 311, C₁₂ = 148, C₁₃ = 153, C₂₂ = 310, C₂₃ = 138, C₃₃ = 317, C₄₄ = 98.4, C₅₅ = 86.8, C₆₆ = 123.", "A polycrystal, by Hill's mean: bulk modulus 202 GPa, shear modulus 93.9 GPa, Young's modulus 244 GPa, Poisson's ratio 0.30."]}, "run_times": {"this_calculation": ["HSE06+D3 relaxation in a fixed cell for the elastic constants, 7 runs (20 atoms, 24 k-points, spin-polarised): from 5.9 min (3 steps) to 23 min (6 steps) on 16 vCPUs, summing to 1.9 h."]}}